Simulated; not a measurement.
{"material": "amorphous SiO₂/largely crystalline HfO₂ with an oxide layer of 75% Nb and 25% Ba", "family": "dipole layers between amorphous silica and largely crystalline hafnia", "design": {"dopant": "Nb", "codopant": "Ba", "share": 25}, "added_cations_1e14_per_cm2": {"Ba": 1.81, "Nb": 5.44}, "method": "Learned potentials made this structure. NEP89 quenched the two films, and PET-MAD relaxed them, and then, with every mass set to 25 u, melted the middle of the stack at 5000 K, held it at 3200 K for 4.5 ps, cooled it to 1400 K in 9 ps and then to 100 K, and relaxed it. r²SCAN at 500 eV (PAW, Γ point, dipole correction) then relaxed it for up to 12 steps, towards 0.12 eV/Å. Atoms tagged 0 stayed where the potentials put them, and those tagged 2 moved as one body. The undoped stacks' and crystalline oxides' values were calculated beforehand in the DFT code, with the same PAW files. A threshold shift is the vacuum step of a blank, which is the same stack with a layer of HfO₂, less this stack's.", "check_against_measurements": "This method missed its check: for six elements, differences between mean shifts were 0.32 V off, where 0.25 was allowed and predicting no change gives 0.44. That supports a large change's direction, and not its size. The other quantities are unchecked. No measured shift was compared for Ba. No measured shift was compared for Nb.", "limits": "There is no silicon channel, gate metal or fixed charge, and the layer was put at the interface by hand. The potentials have no explicit long-range electrostatics. PET-MAD's energies favour large dipoles more than r²SCAN's do, so it probably exaggerates differences between layers. The slab's free faces can set its gap. The melt's height is fixed by an assumed volume for each oxide, which the added thickness mostly repeats.", "note": "This is one small glass. Its step scatters from glass to glass by 0.6 to 1.2 V, depending on the layer, so only the mean of many is a prediction. A state's shares are as the DFT code divides it among the atoms, and another division would give other shares.", "zero_of_the_shifts": "The blank only adds HfO₂ to HfO₂, which should shift nothing, yet its vacuum step lies 0.26 ± 0.05 V from that of the stack with no layer, for an unknown cause. So the zero of these shifts is unsure by about that much, and those from the blank were mostly more negative than the measured ones.", "threshold_shift_of_all_cells_V": {"mean": -0.672, "standard_error": 0.066, "cells": 127, "mean_from_the_stack_with_no_layer": -0.406}, "r2SCAN": {"vacuum_step_hafnia_less_silica_eV": -0.436, "slab_gap_eV": 3.605, "highest_filled_state_shares": {"O": 0.95, "Si": 0.0, "Hf": 0.04, "Nb": 0.0, "Ba": 0.0}, "lowest_empty_state_shares": {"O": 0.32, "Si": 0.03, "Hf": 0.0, "Nb": 0.65, "Ba": 0.0}, "threshold_shift_V": -0.581, "largest_force_left_eV_per_angstrom": 0.104, "dopants": {"Ba": {"effective_coordination_number": 5.41, "oxygen_bond_angstrom": 2.71, "share_of_its_oxygens_on_Si": 0.18, "share_of_its_oxygens_on_Hf": 0.55}, "Nb": {"effective_coordination_number": 4.59, "oxygen_bond_angstrom": 1.918, "share_of_its_oxygens_on_Si": 0.45, "share_of_its_oxygens_on_Hf": 0.34}}, "Si_O_Si_bridges": 39, "oxygens_on_one_Si": 17, "O_O_bonds": 0}, "structure_from_the_learned_potentials": {"cell_angstrom": [10.5, 10.5, 30.0], "elements": "O Si O O O Si Si Si Si O O Si O O O O Si O O O O O O Si O Si O O O O O Si O O O O Si O O Si O O Si O Si Si O O O Si Si Si Si O Si Si O Si O O O Si Si O O O O O O O O O O Hf O O O Hf Hf Hf O O O Hf O O O O Hf Hf Hf Hf O Hf Hf O O O O O Hf Hf O O O Hf Hf Hf O O O O O O O Hf O O O O O O O Hf O O Hf Hf Hf O O Hf O O O O Hf O O O O O O Hf O Nb O O O Ba Nb O O O O O O O Nb Nb O O Nb Ba O O Nb O O", "tags": "1001110111111100000110001101011101111010101110000101000111010000011100012222111221212111111121221122212122212222111211122112121221112211221122121111111111111111111111111", "positions_angstrom": [[4.41, 1.231, 11.508], [4.524, 10.298, 5.94], [1.972, 4.996, 6.486], [2.939, 10.156, 10.0], [1.51, 3.948, 10.566], [3.553, 4.093, 14.095], [3.104, 3.962, 7.056], [1.504, 8.845, 13.84], [5.67, 0.224, 11.298], [1.18, 8.366, 10.25], [8.829, 10.375, 17.86], [2.435, 8.839, 11.077], [3.58, 3.135, 15.384], [6.761, 3.96, 10.995], [4.598, 0.019, 7.578], [3.506, 0.895, 5.276], [0.924, 6.164, 6.951], [7.426, 4.479, 6.333], [9.435, 8.549, 8.65], [9.566, 5.824, 15.221], [6.986, 1.126, 11.207], [1.912, 10.171, 6.881], [0.801, 6.593, 8.52], [9.848, 1.529, 6.284], [10.406, 4.544, 12.826], [8.03, 6.957, 11.22], [3.828, 8.836, 5.716], [9.527, 2.371, 11.301], [4.62, 3.964, 6.389], [8.947, 0.193, 12.61], [4.116, 4.31, 10.928], [10.474, 7.612, 9.489], [3.237, 8.404, 8.234], [5.029, 3.914, 13.312], [7.089, 8.207, 11.586], [5.353, 2.724, 17.293], [3.028, 1.22, 10.709], [7.57, 10.186, 7.533], [0.267, 1.833, 13.676], [2.565, 8.672, 6.76], [3.735, 7.932, 11.308], [9.697, 3.078, 6.69], [9.867, 0.522, 13.908], [5.52, 9.806, 12.613], [5.424, 4.478, 11.83], [2.15, 1.126, 6.159], [9.974, 0.565, 7.597], [9.91, 5.659, 6.567], [6.497, 2.114, 6.92], [2.975, 3.844, 9.917], [7.138, 0.727, 6.349], [8.623, 1.035, 11.252], [8.919, 4.444, 7.039], [8.658, 4.427, 8.657], [4.135, 9.626, 8.862], [7.271, 4.639, 9.561], [5.384, 9.816, 9.897], [3.972, 2.208, 16.629], [6.092, 4.233, 8.535], [1.66, 1.362, 11.452], [2.488, 2.455, 7.055], [8.942, 10.105, 8.415], [6.124, 3.7, 6.992], [1.508, 7.546, 6.277], [8.492, 1.073, 5.504], [7.346, 6.198, 9.965], [8.908, 0.176, 9.91], [9.6, 7.074, 10.743], [3.309, 4.565, 8.521], [6.03, 0.002, 5.404], [0.724, 1.404, 5.427], [3.206, 2.26, 9.523], [3.621, 2.685, 22.906], [5.371, 3.802, 23.187], [0.124, 5.212, 22.705], [5.364, 5.173, 24.656], [1.856, 6.545, 20.781], [8.93, 2.824, 19.401], [7.167, 5.596, 20.624], [7.124, 1.219, 24.296], [7.121, 10.462, 22.714], [1.961, 1.322, 20.633], [1.87, 10.422, 24.668], [5.546, 3.003, 19.279], [7.118, 7.936, 22.897], [2.077, 9.511, 12.465], [1.876, 9.24, 21.061], [9.087, 2.706, 17.3], [1.867, 7.885, 19.233], [3.543, 0.052, 20.638], [0.133, 5.45, 20.594], [2.873, 9.779, 16.779], [3.609, 5.213, 22.705], [1.852, 2.892, 19.342], [8.874, 3.8, 23.19], [8.868, 5.175, 24.657], [2.344, 7.662, 17.115], [5.272, 9.296, 21.017], [8.876, 10.423, 24.666], [5.371, 10.423, 24.67], [5.368, 9.053, 23.197], [3.678, 5.473, 20.628], [3.618, 10.461, 22.713], [3.688, 6.934, 19.172], [0.123, 2.686, 22.908], [3.614, 6.464, 24.29], [1.871, 3.803, 23.193], [0.108, 0.14, 20.545], [0.123, 10.463, 22.709], [0.117, 7.937, 22.9], [5.375, 2.366, 24.716], [1.863, 7.616, 24.72], [8.894, 4.109, 21.059], [4.915, 5.822, 16.783], [8.967, 1.332, 20.836], [3.622, 1.216, 24.296], [5.463, 4.109, 21.061], [6.582, 9.639, 18.88], [8.939, 6.648, 20.657], [1.874, 2.365, 24.724], [5.369, 7.613, 24.718], [0.134, 6.772, 18.902], [0.203, 9.68, 14.244], [7.116, 6.466, 24.286], [3.647, 4.006, 19.231], [7.114, 5.212, 22.701], [5.396, 8.048, 19.278], [8.869, 9.054, 23.193], [0.123, 1.214, 24.297], [4.209, 0.652, 16.156], [0.157, 1.541, 18.95], [7.11, 0.194, 20.475], [7.125, 2.687, 22.903], [8.864, 7.616, 24.717], [7.185, 1.77, 19.213], [1.869, 4.052, 21.094], [1.867, 9.054, 23.194], [3.616, 7.936, 22.906], [5.023, 1.361, 20.356], [3.24, 9.602, 18.852], [1.868, 5.174, 24.667], [8.872, 2.366, 24.723], [8.747, 9.331, 20.791], [0.117, 6.468, 24.29], [0.226, 9.215, 19.105], [5.339, 7.876, 12.515], [3.292, 5.631, 14.602], [5.177, 7.629, 14.312], [0.952, 7.363, 13.456], [6.698, 10.064, 16.27], [9.087, 7.996, 19.007], [2.363, 3.554, 13.129], [7.23, 4.279, 19.058], [8.674, 7.787, 17.299], [7.096, 7.02, 19.058], [8.984, 0.735, 15.256], [8.272, 6.312, 12.709], [2.699, 8.858, 14.912], [9.895, 1.0, 17.015], [9.974, 6.145, 13.556], [4.784, 8.482, 16.938], [5.419, 6.622, 20.872], [3.88, 6.98, 15.97], [7.525, 5.314, 16.693], [2.775, 2.096, 17.728], [1.106, 0.188, 16.675], [0.774, 2.964, 12.162], [5.601, 6.067, 12.057], [0.198, 4.073, 19.121]]}, "structure_after_r2SCAN": {"cell_angstrom": [10.5, 10.5, 30.0], "elements": "O Si O O O Si Si Si Si O O Si O O O O Si O O O O O O Si O Si O O O O O Si O O O O Si O O Si O O Si O Si Si O O O Si Si Si Si O Si Si O Si O O O Si Si O O O O O O O O O O Hf O O O Hf Hf Hf O O O Hf O O O O Hf Hf Hf Hf O Hf Hf O O O O O Hf Hf O O O Hf Hf Hf O O O O O O O Hf O O O O O O O Hf O O Hf Hf Hf O O Hf O O O O Hf O O O O O O Hf O Nb O O O Ba Nb O O O O O O O Nb Nb O O Nb Ba O O Nb O O", "tags": "1001110111111100000110001101011101111010101110000101000111010000011100012222111221212111111121221122212122212222111211122112121221112211221122121111111111111111111111111", "positions_angstrom": [[4.359, 1.181, 11.529], [4.524, 10.298, 5.94], [1.972, 4.996, 6.486], [2.932, 10.132, 9.978], [1.502, 3.888, 10.53], [3.545, 3.964, 14.036], [3.104, 3.962, 7.056], [1.505, 8.736, 13.778], [5.633, 0.191, 11.326], [1.157, 8.378, 10.245], [8.763, 10.169, 17.785], [2.441, 8.806, 11.051], [3.557, 2.981, 15.307], [6.775, 3.924, 10.986], [4.598, 0.019, 7.578], [3.506, 0.895, 5.276], [0.924, 6.164, 6.951], [7.426, 4.479, 6.333], [9.435, 8.549, 8.65], [9.611, 5.736, 15.199], [6.947, 1.099, 11.26], [1.912, 10.171, 6.881], [0.801, 6.593, 8.52], [9.848, 1.529, 6.284], [10.393, 4.48, 12.785], [8.018, 6.932, 11.225], [3.828, 8.836, 5.716], [9.473, 2.338, 11.307], [4.62, 3.964, 6.389], [8.95, 0.094, 12.554], [4.118, 4.275, 10.91], [10.466, 7.608, 9.489], [3.237, 8.404, 8.234], [5.028, 3.802, 13.269], [7.069, 8.18, 11.573], [5.288, 2.484, 17.222], [3.004, 1.19, 10.685], [7.57, 10.186, 7.533], [0.26, 1.721, 13.624], [2.565, 8.672, 6.76], [3.739, 7.892, 11.242], [9.697, 3.078, 6.69], [9.862, 0.406, 13.86], [5.48, 9.754, 12.627], [5.426, 4.423, 11.813], [2.15, 1.126, 6.159], [9.974, 0.565, 7.597], [9.91, 5.659, 6.567], [6.497, 2.114, 6.92], [2.977, 3.81, 9.903], [7.138, 0.727, 6.349], [8.582, 0.998, 11.257], [8.919, 4.444, 7.039], [8.658, 4.427, 8.657], [4.135, 9.626, 8.862], [7.272, 4.624, 9.564], [5.376, 9.811, 9.902], [3.899, 2.017, 16.539], [6.092, 4.233, 8.535], [1.6, 1.295, 11.359], [2.488, 2.455, 7.055], [8.942, 10.105, 8.415], [6.124, 3.7, 6.992], [1.508, 7.546, 6.277], [8.492, 1.073, 5.504], [7.33, 6.181, 9.965], [8.853, 0.185, 9.891], [9.58, 7.058, 10.726], [3.309, 4.565, 8.521], [6.03, 0.002, 5.404], [0.724, 1.404, 5.427], [3.244, 2.231, 9.507], [3.548, 2.43, 22.83], [5.298, 3.546, 23.111], [0.051, 4.956, 22.629], [5.291, 4.917, 24.58], [1.785, 6.304, 20.712], [8.844, 2.577, 19.348], [7.093, 5.345, 20.552], [7.051, 0.963, 24.22], [7.049, 10.206, 22.639], [1.899, 1.078, 20.545], [1.797, 10.167, 24.592], [5.474, 2.759, 19.216], [7.046, 7.68, 22.822], [2.112, 9.47, 12.451], [1.806, 8.993, 20.982], [8.996, 2.5, 17.251], [1.792, 7.645, 19.164], [3.474, -0.195, 20.572], [0.069, 5.205, 20.518], [2.805, 9.606, 16.729], [3.536, 4.957, 22.629], [1.776, 2.655, 19.274], [8.802, 3.545, 23.114], [8.795, 4.92, 24.581], [2.304, 7.462, 17.039], [5.207, 9.05, 20.938], [8.804, 10.167, 24.591], [5.299, 10.168, 24.594], [5.296, 8.798, 23.121], [3.603, 5.234, 20.557], [3.545, 10.206, 22.637], [3.614, 6.694, 19.103], [0.051, 2.43, 22.832], [3.542, 6.208, 24.215], [1.799, 3.547, 23.118], [0.046, -0.112, 20.47], [0.05, 10.208, 22.633], [0.044, 7.682, 22.824], [5.302, 2.11, 24.64], [1.791, 7.36, 24.644], [8.819, 3.865, 20.987], [4.915, 5.641, 16.716], [8.901, 1.074, 20.761], [3.55, 0.961, 24.22], [5.399, 3.862, 20.982], [6.551, 9.371, 18.816], [8.871, 6.402, 20.572], [1.801, 2.11, 24.648], [5.296, 7.358, 24.642], [0.078, 6.524, 18.823], [0.181, 9.545, 14.157], [7.043, 6.21, 24.21], [3.577, 3.762, 19.165], [7.041, 4.956, 22.625], [5.334, 7.795, 19.208], [8.796, 8.798, 23.117], [0.05, 0.959, 24.221], [4.118, 0.467, 16.05], [0.092, 1.298, 18.88], [7.034, -0.058, 20.406], [7.052, 2.431, 22.827], [8.792, 7.36, 24.641], [7.104, 1.518, 19.153], [1.794, 3.808, 21.014], [1.794, 8.798, 23.118], [3.544, 7.681, 22.83], [4.933, 1.117, 20.272], [3.164, 9.384, 18.777], [1.795, 4.918, 24.591], [8.8, 2.111, 24.647], [8.676, 9.078, 20.712], [0.044, 6.212, 24.214], [0.154, 8.975, 19.03], [5.322, 7.821, 12.5], [3.285, 5.496, 14.529], [5.173, 7.544, 14.286], [0.981, 7.26, 13.344], [6.622, 9.942, 16.232], [9.01, 7.746, 18.947], [2.361, 3.432, 13.061], [7.158, 4.026, 18.987], [8.622, 7.554, 17.239], [7.029, 6.756, 18.977], [8.956, 0.603, 15.19], [8.268, 6.281, 12.707], [2.676, 8.696, 14.868], [9.844, 0.8, 16.974], [9.981, 6.077, 13.535], [4.743, 8.309, 16.897], [5.35, 6.379, 20.798], [3.87, 6.816, 15.94], [7.537, 5.021, 16.624], [2.684, 1.9, 17.615], [1.035, -0.024, 16.584], [0.744, 2.889, 12.127], [5.596, 6.008, 12.048], [0.126, 3.828, 19.047]]}, "run_times": ["melt and quench of 2 cells with the learned potential PET-MAD, 64 runs (169 atoms): 2,236 to 5,344 s each on 4 vCPUs (AMD EPYC, Intel Xeon).", "r²SCAN relaxation, 127 runs (169 atoms): 127 to 1,087 s each on 16 vCPUs (AMD EPYC, Intel Xeon).", "HSE06 single point, 4 runs (169 atoms): 777 to 958 s each on 16 vCPUs (Intel Xeon)."]}